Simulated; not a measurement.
{"formula": "Ti2WSi2", "space_group": "P4/mbm", "property": "electric field gradients and quadrupole couplings", "method": {"name": "r²SCAN", "program": "dft", "known_error": "In our tests on 74 crystals, 83 quadrupole couplings of various elements lay typically 10% from the measured ones, and within 25% four times in five, though small ones can be far off."}, "notes": ["The gradients are for atoms at rest. Vzz is the tensor's principal value of largest size. A coupling is the size of eQVzz/h, for the isotope's tabulated quadrupole moment Q (Stone, IAEA, INDC(NDS)-0833, 2021).", "Spin–orbit coupling is left out, which can move the gradients at and beside W. In our tests it moved some heavy elements' by next to nothing, and Bi's in Bi₂Se₃ by over half.", "We haven't compared a gradient at W with measurement, so the known error doesn't cover it."], "caution": "Some of these results are doubtful; see the notes after them.", "structure": {"cell": {"a": 6.511, "c": 3.458}, "sites": [["Ti", "4g", 0.1724, 0.6724, 0], ["W", "2b", 0, 0, 0.5], ["Si", "4h", 0.3716, 0.8716, 0.5]], "relaxed_in": "r²SCAN", "starting_structure": "a calculated one from the Alexandria database"}, "values": {"sites": {"Ti": {"Vzz_1e21_V_per_m2": -1.73, "asymmetry": 0.31, "Vzz_axis": "at right angles to c", "isotope": "49Ti", "quadrupole_coupling_size_MHz": 10.4, "highest_NQR_line_MHz": 2.2}, "W": {"Vzz_1e21_V_per_m2": 9.98, "asymmetry": 0.0}, "Si": {"Vzz_1e21_V_per_m2": -1.8, "asymmetry": 0.67}}}, "ground_state": {"method": "r²SCAN", "program": "dft", "energy_above_hull_meV_per_atom": 0, "magnetic_order": "none"}, "notes_on_the_results": {"notes": ["At W and Si, a coarser mesh of k-points may change the gradient by up to a quarter, or by 0.04 × 10²¹ V/m² where it is small."]}, "run_times": {"this_property": ["r²SCAN single point with electric field gradients (10 atoms, 2,592 k-points): 13 s on 16 vCPUs (AMD EPYC).", "r²SCAN single point with electric field gradients (10 atoms, 1,274 k-points): 22 s on 4 vCPUs (AMD EPYC).", "Together these used 4.9 vCPU-minutes."]}}